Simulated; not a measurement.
{"formula": "LaRhPdSnSb", "space_group": "P4/nmm", "property": "Mössbauer parameters", "of": {"nucleus": "119Sn"}, "method": {"name": "r²SCAN", "program": "dft", "known_error": "In our tests its isomer shifts missed 27 measured ones by 0.12 mm/s on average, and its splittings were typically a quarter off, and too large for tin(II)."}, "notes": ["The parameters are for atoms at rest. Velocities are for the γ ray of 23.87 keV. The splitting has the sign of eQVzz, for the excited level's tabulated quadrupole moment Q of −132 mb (Stone, IAEA, INDC(NDS)-0833, 2021).", "The isomer shift is against CaSnO₃ or SnO₂, from the density at the nucleus by a straight line that is fitted to the measured shifts of 27 sites. How well it ranks similar crystals hasn't been tested.", "Spin–orbit coupling is left out, which can move the gradients at and beside Sn and Sb. In our tests it moved some heavy elements' by next to nothing, and Bi's in Bi₂Se₃ by over half."], "values": {"sites": {"Sn": {"isomer_shift_mm_per_s": 1.64, "quadrupole_splitting_mm_per_s": 0.55, "Vzz_1e21_V_per_m2": -6.58, "asymmetry": 0, "Vzz_axis": "along c"}}}, "structure": {"origin_choice": 2, "cell": {"a": 4.565, "c": 10.671}, "sites": [["La", "2c", 0.25, 0.25, 0.2443], ["Rh", "2c", 0.25, 0.25, 0.6249], ["Pd", "2a", 0.75, 0.25, 0], ["Sn", "2b", 0.75, 0.25, 0.5], ["Sb", "2c", 0.25, 0.25, 0.8641]], "relaxed_in": "r²SCAN", "starting_structure": "a calculated one from the Open Quantum Materials Database"}, "ground_state": {"method": "r²SCAN", "program": "dft", "energy_above_hull_meV_per_atom": 7, "magnetic_order": "none"}, "notes_on_the_results": {"notes": ["By Löwdin's projections, Sn's valence shell holds 1.33 s and 2.73 p electrons, of which the p orbital along the axis of Vzz holds 1.00 electrons, and the two across it 0.86 each on average. These counts move charge from anions to cations, so they compare only between sites with like neighbours, and to about 0.03 electron. In our tests an imbalance of under 0.2 electron followed the gradient poorly. In a few test crystals an s electron was worth about +3.6 mm/s of shift, and a p electron −0.4."]}, "run_times": {"this_property": ["r²SCAN single point with electric field gradients (10 atoms, 1,800 k-points): 15 s on 16 vCPUs (AMD EPYC).", "r²SCAN single point with electric field gradients (10 atoms, 784 k-points): 34 s on 4 vCPUs (AMD EPYC).", "r²SCAN single point (10 atoms, 384 k-points): 35 s on 4 vCPUs (AMD EPYC).", "Together these used 8.6 vCPU-minutes."]}}